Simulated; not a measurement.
{"formula": "ScCo4Si2", "space_group": "P4_2/mnm", "property": "magnetic ground state among collinear orders", "method": {"name": "r²SCAN", "program": "dft", "known_error": "On metals of V to Ni other than oxides and halides in our tests, it told rightly whether a magnet has a net moment or is an antiferromagnet in 82 of 96, made strong magnets' net moments 14% too large on average, and gave moments to 13 of 22 that have no magnetic order. Its competing phases and elements may have used any of our builds. Put on one zero, their energies agreed within 0.13 meV per atom in nine of ten, but about one magnetic run in fifty ended in another state."}, "notes": ["The moments are spins alone, and a site's is that within a sphere whose radius is about 0.4 of its atom's shortest bond.", "Moments that are too large can reverse the polarisation's sign, as they do in iron.", "r²SCAN puts the magnetic metals Cr, Fe and Co too low in energy beside many of their compounds, so one that has been made can seem unstable, most of all where that element is among its competing phases.", "In our tests r²SCAN made most magnetic metals' net moments too large, a few by over half. A weak moment can be several times too large, and even a large one may not be real."], "caution": "Some of these results are doubtful; see the notes after them.", "values": {"magnetic_order": "ferromagnetic", "kind_of_order_is_decided_in_this_method": true, "net_moment_μB_per_formula_unit": 5.57, "magnetisation_T": 0.74, "site_moments_μB": {"Co": 1.52}, "spin_polarisation_at_fermi_level_percent": -28, "list_of_orders": [{"order": "parallel spins", "energy_meV_per_magnetic_atom": 0}, {"order": "spins opposed in none of the Co–Co pairs at 2.43 Å, half at 2.46 Å, none at 2.55 Å and half at 4.28 Å", "energy_meV_per_magnetic_atom": 32}, {"order": "spins opposed in 1/4 of the Co–Co pairs at 2.43 Å, 1/4 at 2.46 Å, 1/4 at 2.55 Å and half at 4.28 Å", "energy_meV_per_magnetic_atom": 45}, {"order": "spins opposed in all of the Co–Co pairs at 2.43 Å, none at 2.46 Å, half at 2.55 Å and none at 4.28 Å (1.2 μB on Co)", "energy_meV_per_magnetic_atom": 58}]}, "structure": {"cell": {"a": 6.828, "c": 3.777}, "sites": [["Sc", "2a", 0, 0, 0], ["Co", "8i", 0.1511, 0.5943, 0], ["Si", "4f", 0.2848, 0.2848, 0]], "relaxed_in": "r²SCAN", "starting_structure": "a calculated one, made by putting other elements into a structure from the Materials Project or the Crystallography Open Database and relaxing it with the learned potential PET-OMat"}, "ground_state": {"method": "r²SCAN", "program": "dft", "energy_above_hull_meV_per_atom": 61}, "notes_on_the_results": {"notes": ["By their coarse meshes of k-points, the list's energies can be several meV off.", "The polarisation is averaged over about 0.1 eV, and is negative since it favours the minority spin.", "This is the lowest state found from 19 collinear starts. The list's distances and energies, per Co, are from rougher runs with fewer k-points, on the structure relaxed from parallel spins. With the two compared states relaxed and with the full k-points, the best other state lies 5.0 meV per Co higher. The list leaves out further states, from +59 up.", "The best other state, which lay at +32 meV per Co in the rougher runs, has relaxed into a structure that differs from the ground state's by a strain of up to 2.7% and shifts of up to 0.07 Å. A start with parallel spins that is relaxed from there reaches no clearly lower form."]}}